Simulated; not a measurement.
{"formula": "CdIn2O4", "space_group": "Fd-3m", "property": "relaxed structure and ground state", "method": {"name": "AM05", "program": "VASP 6.6.1", "in_general": "The crystal is relaxed with density functional theory in VASP, a plane-wave PAW code, using AM05, a GGA functional, with spin. DFT starts from a learned potential's guess (PET-MAD or PET-OMat) where that lies near the starting structure, and from the starting structure too where the guess goes far. A few collinear magnetic orders are tried wherever a moment survives, and the relaxation keeps the starting symmetry unless such an order lowers it. All this is at 0 K, for perfectly ordered crystals, without zero-point energy, spin–orbit coupling, a Hubbard U or long-range dispersion forces. VASP gives the energies, forces and stresses, and our own optimiser moves the atoms and the cell, with the stress corrected for the finite cutoff.", "caveats": ["It is calculated as a normal spinel, with all the Cd on the tetrahedral sites. Real samples can be partly inverted."]}, "structure": {"origin_choice": 2, "cell": {"a": 9.2}, "sites": [["Cd", "8a", 0.125, 0.125, 0.125], ["In", "16d", 0.5, 0.5, 0.5], ["O", "32e", 0.2629, 0.2629, 0.2629]], "relaxed_in": "AM05", "starting_structure": "a measured one from the Crystallography Open Database", "before_relaxation": {"space_group": "Fd-3m", "origin_choice": 2, "cell": {"a": 9.166}, "sites": [["Cd", "8a", 0.125, 0.125, 0.125], ["In", "16d", 0.5, 0.5, 0.5], ["O", "32e", 0.26, 0.26, 0.26]]}}, "values": {"volume_Å3_per_atom": 13.9, "density_g_per_cm3": 6.93, "band_gap_eV": 1.06, "least_direct_gap_eV": 1.12, "magnetic_order": "none"}, "measured": ["Measured at an unlisted temperature: a = 9.166 Å (Zeitschrift für Kristallographie 140, 410, 1974; COD 8104161). The relaxed volume is 1.1% larger. In the measured cell, the relaxed fractional coordinates put every atom within 0.05 Å of its measured place."], "notes_on_the_results": {"notes": ["Relaxed CdIn₂O₄: space group Fd-3m, 14 atoms in the primitive cell, 13.90 Å³ per atom, 6.93 g/cm³", "Neighbours: Cd has 4 O at 2.20 Å [CdO₄ tetrahedron]. In has 6 O at 2.19 Å [InO₆ octahedron, angles 84 to 96°]. O has 3 In at 2.19 Å and 1 Cd at 2.20 Å. The shortest In–In distance is 3.25 Å, Cd–In 3.81 Å and Cd–Cd 3.98 Å.", "Elemental O couldn't be calculated in AM05, so there is no formation energy.", "Magnetism: no moments survive from a start with parallel spins.", "Band gap (AM05): 1.06 eV, indirect, from L to Γ. The least direct gap is 1.12 eV, at Γ."]}, "run_times": {"this_calculation": ["VASP, AM05 single point, 2 runs (14 atoms): 28 s (3×3×3 k-mesh, spin-polarised, light settings) and 41 s (5×5×5 k-mesh) on 16 vCPUs (AMD EPYC).", "The learned potential PET-OMat, finite-difference Hessian to precondition DFT's relaxation (14 atoms): 13 s on 4 vCPUs (AMD EPYC).", "VASP, AM05 relaxation (14 atoms, 3×3×3 k-mesh, 3 steps): 83 s on 16 vCPUs (Intel Xeon).", "VASP, AM05 single point with band energies (14 atoms, 4×4×4 k-mesh, bands at 45 k-points): 1.7 min on 16 vCPUs (AMD EPYC).", "Together these used 69 vCPU-minutes."]}}